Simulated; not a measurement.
{"material": "amorphous Si₃N₄", "defect": "Yb in place of Si", "method": "These results are calculated by density functional theory, in the hybrid HSE06 unless a key names another functional. The film is modelled by 6 periodic cells, with no surface, which were chosen from 32 for a low energy, a wide gap and few dangling bonds. First learned NEP potentials quenched them from the melt at about 20 K/ps and a chosen density, with springs against gas molecules, and the learned PET-MAD-S 1.6 annealed those. r²SCAN then aged each by keeping whichever of over 100 local disturbances lowered it, and r²SCAN+rVV10 relaxed it to zero stress. Plain r²SCAN then relaxed its atoms once more. Each site is a random Si atom of a cell. The film only relaxes about the defect, and isn't melted or annealed with it, so an impurity that was there during growth may be bonded otherwise. Our plane-wave PAW DFT code relaxed each charge at fixed volume and spin, first in r²SCAN (500 eV) from distorted starts and from the neighbouring charges' structures, and then in HSE06 (450 eV) from the best of those, at Γ. Spin–orbit coupling and zero-point motion are left out. Charged cells have Kumagai and Oba's correction, and vertical levels that of Gake et al., both in our own code, with the film's dielectric constants from perturbation theory in r²SCAN, at Γ in one to three of its cells.", "known_error": "In our tests, mostly on vacancies, H and main-group guests in oxides and nitrides, a site's thermodynamic level in HSE06 moved by 0.05 eV in VASP at the same structures (root mean square), by 0.2 in a cell four times as large, and by 0.2 with 60% more starts, which moved a mean of six sites by 0.1. Most hardly moved, and a few by 1 eV or more. Those starts moved HSE06's vertical levels by 0.4 eV, and formation energies in both HSE06 and r²SCAN by 0.2, apart from two sites in Si₃N₄. Where we compared them, HSE06's gaps of such cells lay from about 1.5 eV under measured ones (SiO₂ and AlN) to about 1 over (Nb₂O₅), so whether a level near an edge is in a real film's gap isn't settled.", "check_against_measurements": "We found no measured level of an identified defect in an amorphous nitride. In HSE06, eleven vertical levels in amorphous oxides were 0.9 eV from measured absorption, photoemission and detrapping energies (root mean square), which misses our bar of 0.6, though an absorption also has the attraction that these leave out. The error in a change was 1.2 eV, against 2.1 for predicting none. HSE06's thermodynamic levels in two silicate glasses failed against redox potentials in melts: under 80% of pairs were in order, and changes were worse than predicting none. A melt compensates each charge and these cells don't, and the errors follow the defect's charge, by about 1 eV for each unit.", "warnings": ["Where a relaxed state has an unpaired hole on the film's anions, its spin was only tried parallel to the 4f shell's."], "definitions": "A level is the Fermi level at which two relaxed charges are equal in energy, whatever barrier lies between them. A vertical level keeps the atoms of its first charge, and has no attraction between electron and hole. Each method's edges are its own highest filled and lowest empty levels of the same cell with nothing added. They can be tail states, and they and the film's own traps can lie on the miscoordinated atoms that a fast quench leaves. U is the level at which a charge gains an electron less that at which it loses one. It is given only at sites where every carrier is on or beside the defect, and the spin on the Yb changes in both steps with no bond between anions made or broken, so its mean needn't be the difference of the mean levels. A carrier counts as spread if under about half of it lies in a sphere of 15 atoms' volume. So small a cell can't hold a shallow, hydrogen-like state. A state with no unpaired electron is spin-restricted. Each method has its own state of each charge, which is the lowest that it found, except that one with a spread carrier has to be 0.7 eV lower to count, and one with a carrier trapped elsewhere 0.5 eV. Charges that weren't tried can be lower, as the film itself can trap further carriers. A bond is any contact within 0.45 Å of the covalent radii's sum that no third atom bridges at over 80°. Formation energies have the Fermi level at the method's own valence edge, and exchange atoms with fcc Yb and Si. They leave out what the glass itself gained, where undoing the defect shows a gain. If the Yb held all the change, its formal valence would be the charge plus 4. An atom's spin or share is that in its Voronoi cell.", "charges_tried": ["0", "−1", "−2"], "site": "1 of 6", "place_angstrom": [0.77, 0.85, 11.01], "bonds_of_the_Si_that_was_there_in_r2scan": "N at 1.74, N at 1.74, N at 1.76, N at 1.79 Å", "the_host_cells_atoms_by_number_of_bonds_in_r2scan": {"N": {"2": 2, "3": 59, "4": 3}, "Si": {"4": 47, "5": 1}}, "structure_before_relaxing_made_from_the_r2scan_host": {"lattice_angstrom": [[10.575, -0.064, 0.261], [-0.064, 10.598, 0.263], [0.263, 0.264, 11.013]], "positions_angstrom": {"N1": [5.86, 10.84, 11.1], "N2": [1.04, 10.21, 10.11], "N3": [1.37, 6.85, 0.72], "N4": [6.43, 2.37, 1.78], "N5": [6.8, 9.66, 8.43], "N6": [8.39, 6.2, 10.45], "N7": [9.11, 1.7, 3.11], "N8": [3.41, 5.21, 10.64], "N9": [2.42, 2.71, 6.55], "N10": [6.67, 8.37, 11.04], "N11": [2.14, 8.82, 8.37], "N12": [4.31, 4.57, 7.54], "N13": [10.57, 7.93, 3.21], "N14": [2.46, 6.14, 8.75], "N15": [5.8, 4.85, 0.33], "N16": [7.61, 4.13, 3.67], "N17": [10.26, 10.36, 1.89], "N18": [6.0, 1.8, 7.98], "N19": [4.03, 0.7, 6.29], "N20": [7.78, 2.88, 6.27], "N21": [1.61, 2.52, 3.01], "N22": [7.38, 2.46, 10.07], "N23": [0.66, 5.0, 5.82], "N24": [8.38, 9.47, 3.97], "N25": [6.26, 0.21, 5.34], "N26": [8.85, 6.24, 7.53], "N27": [10.48, 2.3, 5.57], "N28": [8.78, 1.52, 8.12], "N29": [8.35, 6.68, 4.36], "N30": [3.2, 0.76, 8.81], "N31": [2.04, 1.33, 0.42], "N32": [7.31, 10.53, 1.84], "N33": [10.16, 8.44, 5.83], "N34": [1.06, 0.19, 6.83], "N35": [1.49, 5.61, 3.24], "N36": [4.04, 6.52, 1.69], "N37": [0.43, 5.0, 10.42], "N38": [5.37, 7.15, 4.33], "N39": [10.44, 2.09, 10.45], "N40": [3.53, 3.65, 1.97], "N41": [6.86, 6.54, 2.11], "N42": [10.54, 3.8, 8.13], "N43": [7.3, 8.27, 6.18], "N44": [0.49, 6.99, 7.58], "N45": [6.46, 5.39, 5.93], "N46": [9.54, 5.72, 2.01], "N47": [3.12, 4.54, 4.73], "N48": [3.68, 8.89, 10.78], "N49": [2.29, 3.32, 9.22], "N50": [8.63, 10.54, 10.34], "N51": [7.07, 4.43, 8.45], "N52": [9.64, 9.11, 8.41], "N53": [4.94, 8.86, 2.1], "N54": [4.69, 2.59, 10.42], "N55": [8.99, 0.14, 5.95], "N56": [4.15, 0.78, 2.23], "N57": [5.3, 2.98, 5.49], "N58": [2.66, 7.0, 5.89], "N59": [3.76, 9.32, 4.57], "N60": [6.28, 6.78, 8.38], "N61": [2.3, 9.06, 2.24], "N62": [4.75, 8.52, 6.75], "N63": [8.3, 3.71, 0.99], "N64": [0.56, 10.64, 4.13], "Si65": [5.8, 1.62, 9.67], "Si66": [0.72, 9.53, 2.73], "Si67": [7.63, 9.87, 5.49], "Si68": [2.42, 4.09, 3.21], "Si69": [3.72, 9.75, 2.94], "Si70": [4.95, 8.96, 0.35], "Si71": [2.12, 7.3, 7.59], "Si72": [2.7, 9.78, 9.67], "Si73": [4.17, 4.9, 0.93], "Si74": [7.39, 2.81, 8.03], "Si75": [10.58, 10.13, 5.98], "Si76": [6.89, 6.89, 5.23], "Si77": [8.92, 1.62, 9.87], "Si78": [9.34, 8.07, 4.35], "Si79": [0.84, 3.38, 6.35], "Si80": [9.26, 5.02, 0.46], "Si81": [5.87, 5.29, 7.54], "Si82": [10.4, 5.42, 7.49], "Si83": [5.35, 7.23, 2.63], "Si84": [7.79, 5.95, 8.82], "Si85": [7.97, 2.89, 2.5], "Si86": [0.63, 3.56, 9.45], "Si87": [6.81, 3.87, 5.22], "Si88": [6.26, 8.34, 7.6], "Si89": [1.91, 5.74, 4.95], "Si90": [9.7, 7.76, 7.34], "Si91": [5.56, 1.5, 6.33], "Si92": [8.32, 10.19, 8.65], "Si93": [6.71, 3.36, 0.37], "Si94": [8.81, 0.06, 2.5], "Si95": [3.34, 4.7, 8.97], "Si96": [7.46, 9.94, 11.36], "Si97": [8.1, 5.7, 3.0], "Si98": [3.16, 2.06, 9.98], "Si99": [0.45, 6.52, 2.19], "Si100": [6.74, 6.39, 0.4], "Si101": [1.89, 6.0, 10.43], "Si102": [9.05, 1.78, 6.37], "Si103": [2.88, 2.01, 1.82], "Si104": [3.81, 3.69, 6.05], "Si105": [0.2, 1.76, 3.68], "Si106": [4.66, 10.0, 5.84], "Si107": [2.61, 1.06, 7.12], "Si108": [0.65, 9.73, 8.48], "Si109": [2.79, 7.73, 1.17], "Si110": [4.08, 7.78, 5.33], "Si111": [5.81, 0.81, 1.54], "Yb112": [0.77, 0.85, 11.01]}}, "gap_in_hse06_ev": 4.44, "gap_in_r2scan_ev": 3.48, "levels": [{"charges": "0/−1", "above_valence_edge_in_hse06_ev": 0.62, "below_conduction_edge_in_hse06_ev": 3.82, "above_valence_edge_in_r2scan_ev": 0.19, "notes_on_hse06": ["Here the spin changes on the atoms beside the Yb, and hardly on the Yb itself."]}, {"charges": "−1/−2", "above_valence_edge_in_hse06_ev": 4.34, "below_conduction_edge_in_hse06_ev": 0.09, "above_valence_edge_in_r2scan_ev": 2.91}], "vertical_levels": [{"from_charge": "0", "to_charge": "−1", "above_valence_edge_in_hse06_ev": 1.83, "below_conduction_edge_in_hse06_ev": 2.61}, {"from_charge": "−1", "to_charge": "−2", "above_valence_edge_in_hse06_ev": 4.92, "below_conduction_edge_in_hse06_ev": -0.48, "notes_on_hse06": ["Here it lies within the conduction band."]}, {"from_charge": "−2", "to_charge": "−1", "above_valence_edge_in_hse06_ev": 3.7, "below_conduction_edge_in_hse06_ev": 0.73}], "states_in_hse06": [{"charge": "0", "unpaired_electrons": 2, "carriers": "on or beside the defect", "lowest_of_the_charges_tried_at_fermi_levels": "below 0.62 eV", "formation_energy_in_r2scan_ev": 2.33, "bonds_of_the_added_Yb": "N at 2.07, N at 2.12, N at 2.12, N at 2.13, N at 2.85 Å", "atoms_with_most_spin": [{"atom": "Yb112", "spin": 0.99}, {"atom": "N2", "spin": 0.53, "from_the_added_atom_angstrom": 2.1, "bonds": "Si at 1.72, Si at 1.73, Yb at 2.12 Å"}, {"atom": "N30", "spin": 0.38, "from_the_added_atom_angstrom": 3.3, "bonds": "Si at 1.78, Si at 1.83, Si at 1.85 Å"}], "other_minima": [{"uncorrected_energy_over_this_in_hse06_ev": -0.17, "unpaired_electrons": 2, "carriers": "some trapped elsewhere in the film"}], "unpaired_electrons_tried_in_either_method": [2], "starts": {"HSE06": 3, "r²SCAN": 10}, "largest_force_ev_per_angstrom": 0.028, "relaxed_positions_of_atoms_that_moved_over_0.15_angstrom": {"N2": [1.14, 10.09, 9.94], "N11": [2.26, 8.79, 8.2], "N13": [10.68, 7.77, 3.44], "N17": [10.04, 9.92, 2.07], "N24": [8.3, 9.38, 4.08], "N30": [3.01, 0.76, 8.83], "N31": [2.23, 1.45, 0.52], "N37": [0.41, 5.13, 10.33], "N39": [10.22, 2.45, 10.34], "N54": [4.66, 2.72, 10.22], "Si66": [0.68, 9.41, 2.83], "Si72": [2.77, 9.65, 9.57], "Si77": [8.85, 1.75, 9.81], "Si86": [0.56, 3.7, 9.35], "Si94": [8.75, -0.08, 2.6], "Si108": [0.74, 9.66, 8.32], "Yb112": [0.58, 0.91, 11.12]}}, {"charge": "−1", "unpaired_electrons": 1, "carriers": "on or beside the defect", "lowest_of_the_charges_tried_at_fermi_levels": "above 0.62 eV and below 4.34 eV", "formation_energy_in_r2scan_ev": 2.51, "correction_included_in_hse06_ev": -0.01, "bonds_of_the_added_Yb": "N at 2.07, N at 2.10, N at 2.15, N at 2.16, N at 2.79 Å", "atoms_with_most_spin": [{"atom": "Yb112", "spin": 0.99}], "unpaired_electrons_tried_in_either_method": [1], "starts": {"HSE06": 2, "r²SCAN": 9}, "largest_force_ev_per_angstrom": 0.031, "relaxed_positions_of_atoms_that_moved_over_0.15_angstrom": {"N2": [1.07, 9.64, 9.99], "N11": [2.37, 8.86, 8.06], "N13": [10.66, 7.81, 3.38], "N17": [10.07, 10.03, 2.08], "N30": [3.02, 0.76, 8.87], "N31": [2.2, 1.43, 0.5], "N39": [10.26, 2.38, 10.35], "N54": [4.68, 2.7, 10.3], "Si72": [2.72, 9.65, 9.56], "Si108": [0.72, 9.53, 8.36], "Yb112": [0.65, 0.7, 10.92]}}, {"charge": "−2", "unpaired_electrons": 0, "carriers": "on or beside the defect", "lowest_of_the_charges_tried_at_fermi_levels": "above 4.34 eV", "formation_energy_in_r2scan_ev": 5.43, "correction_included_in_hse06_ev": 0.43, "bonds_of_the_added_Yb": "N at 2.13, N at 2.18, N at 2.21, N at 2.23, N at 2.84 Å", "unpaired_electrons_tried_in_either_method": [0], "starts": {"HSE06": 1, "r²SCAN": 9}, "largest_force_ev_per_angstrom": 0.034, "relaxed_positions_of_atoms_that_moved_over_0.15_angstrom": {"N2": [1.07, 9.6, 10.0], "N11": [2.38, 8.88, 8.04], "N13": [10.69, 7.79, 3.42], "N17": [10.02, 9.94, 2.08], "N24": [8.27, 9.39, 4.06], "N30": [3.04, 0.76, 8.87], "N31": [2.29, 1.44, 0.52], "N37": [0.41, 5.14, 10.34], "N39": [10.2, 2.47, 10.37], "N54": [4.67, 2.77, 10.21], "N56": [4.24, 0.79, 2.35], "Si72": [2.7, 9.65, 9.57], "Si94": [8.76, -0.06, 2.59], "Si108": [0.72, 9.55, 8.38], "Yb112": [0.64, 0.75, 10.94]}}]}